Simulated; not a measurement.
{"formula": "Ba2Ir2GeSi", "space_group": "P4mm", "property": "relaxed structure and formation energy", "method": {"name": "r²SCAN+rVV10", "program": "dft", "known_error": "On layered crystals in our tests, it missed measured formation enthalpies by 0.08 eV per atom and volumes by 1.9% on average. Its competing phases and elements may have used any of our builds. Put on one zero, their energies agreed within 0.13 meV per atom in nine of ten, but about one magnetic run in fifty ended in another state."}, "notes": ["A learned potential took the relaxation's first steps, and DFT finished it. No distortion of lower symmetry was looked for, except any that an order of spins or orbitals brings, so the crystal may be unstable against one.", "In our tests the cohesive energies of 22 transition metals missed by 0.4 eV per atom on average, and a compound carries its elements' errors in proportion.", "The states at the Fermi level are averaged over about 0.1 eV.", "A label such as Ba1 counts that element's sites, in the structure's order.", "The formation energy is relative to bcc Ba, fcc Ir, diamond Ge and diamond Si.", "Our list of phases has no other structure of this formula, so none was compared."], "structure": {"cell": {"a": 4.149, "c": 9.716}, "sites": [["Ba", "1a", 0, 0, 0], ["Ba", "1b", 0.5, 0.5, 0.4128], ["Ir", "2c", 0.5, 0, 0.7096], ["Ge", "1a", 0, 0, 0.5712], ["Si", "1b", 0.5, 0.5, 0.8289]], "relaxed_in": "r²SCAN+rVV10", "before_relaxation": {"source": "a calculated one from the Open Quantum Materials Database", "space_group": "P4mm", "cell": {"a": 4.184, "c": 9.894}, "sites": [["Ba", "1a", 0, 0, 0], ["Ba", "1b", 0.5, 0.5, 0.4135], ["Ir", "2c", 0.5, 0, 0.7113], ["Ge", "1a", 0, 0, 0.5727], ["Si", "1b", 0.5, 0.5, 0.8303]]}}, "values": {"formation_energy_eV_per_atom": -0.741, "energy_above_hull_meV_per_atom": 5, "cohesive_energy_eV_per_atom": 5.49, "band_gap_eV": 0.0, "states_at_fermi_level_per_eV_per_atom": 0.47, "unenhanced_sommerfeld_coefficient_mJ_per_K2_per_mol_of_atoms": 1.12, "density_g_per_cm3": 7.54, "volume_Å3_per_atom": 27.88, "magnetic_order": "antiferromagnetic", "kind_of_order_is_decided_in_this_method": false, "net_moment_μB_per_formula_unit": 0.0, "dimensions_of_bonding": 2, "is_polar": true, "nearest_neighbours_Å": {"Ir–Si": 2.38, "Ir–Ge": 2.47, "Ba–Ge": 3.31, "Ba–Si": 3.37}, "neighbours": {"Ba1": "4 Si at 3.37 Å, 4 Ir at 3.50 Å, 4 Ba at 4.15 Å and 1 Ge at 4.17 Å", "Ba2": "4 Ge at 3.31 Å, 4 Ir at 3.55 Å, 1 Si at 4.04 Å and 4 Ba at 4.15 Å", "Ir": "2 Si at 2.38 Å, 2 Ge at 2.47 Å, 4 Ir at 2.93 Å and 4 Ba (2 at 3.50 and 2 at 3.55 Å)", "Ge": "4 Ir at 2.47 Å and 4 Ba at 3.31 Å", "Si": "4 Ir at 2.38 Å and 4 Ba at 3.37 Å [1 more Ba at 4.04 Å]"}, "shortest_distances_of_other_pairs_Å": {"Ge–Si": 3.86}, "lowest_mixture_of_other_formulas": [{"formula": "BaIr2Si2", "space_group": "P2_1/c", "share_of_atoms": 0.417, "formation_energy_eV_per_atom": -0.934, "structure_is_from": "the Materials Project"}, {"formula": "BaIrGe", "space_group": "P4/nmm", "share_of_atoms": 0.333, "formation_energy_eV_per_atom": -0.663, "structure_is_from": "OQMD"}, {"formula": "Ba2Ge", "space_group": "Pnma", "share_of_atoms": 0.167, "formation_energy_eV_per_atom": -0.662, "structure_is_from": "the Materials Project"}, {"formula": "BaIr2", "space_group": "P4_332", "share_of_atoms": 0.083, "formation_energy_eV_per_atom": -0.299, "structure_is_by_analogy": true}], "energy_above_that_mixture_meV_per_atom": 5}, "notes_on_the_results": {"notes": ["The hull is built from a list of measured and predicted phases of these elements, in the same method. Most of those were relaxed by a learned potential and then loosely by DFT, which in a few left the potential's cell as it was. Unlike the crystal, the competing phases and elements weren't searched for opposed orders of spins that no one atom holds, which could lower some of them.", "The strongest bonds, judged by their lengths, form layers, and the shortest contact between those is Ba–Ba at 4.97 Å.", "The relaxed crystal is itself among the listed phases, one from OQMD.", "The magnetic order is undecided, since the lowest states are too close to rank with confidence. Each spin is spread over several atoms or lies between them. The spin density's absolute value adds up to 0.73 μB per formula unit, and the moments within atomic spheres, without their signs, to 0.11. The state that counts as parallel spins has a net moment of 0.71 μB per formula unit. DFT often gives a metal weak moments that the real one lacks, so this one's may not be real.", "Its bands and formation energy have no values with spin–orbit coupling, since the run with it ended with other moments than the run without, which may or may not be the coupling's doing. Those runs have no gap, with the coupling or without it."]}, "run_times": {"relaxation_and_ground_state": ["The learned potential PET-MAD, first guess at the structure, which DFT may not use (6 atoms): 15 s on 4 vCPUs (AMD EPYC).", "r²SCAN+rVV10 single point, 23 runs: from 13 s (6 atoms, 196 k-points, light settings) to 4.2 min (12 atoms, 64 k-points, spin-polarised, light settings) on 4 vCPUs, summing to 24 min.", "r²SCAN+rVV10 single point, 2 runs (12 atoms, 108 k-points, spin-polarised, light settings): 28 to 87 s each on 16 vCPUs.", "r²SCAN+rVV10 relaxation, 3 runs (6 atoms): from 18 s (576 k-points, 6 steps) to 32 s (256 k-points, spin-polarised, 6 steps) on 16 vCPUs (AMD EPYC), summing to 71 s.", "r²SCAN+rVV10 relaxation, 2 runs: 36 s (6 atoms, 256 k-points, 6 steps) and 97 s (12 atoms, 288 k-points, spin-polarised, 3 steps) on 4 vCPUs.", "r²SCAN+rVV10 single point, 4 runs (12 atoms, spin-polarised, light settings): from 92 s (64 k-points) to 2.7 min (50 k-points) on 4 vCPUs (Intel Xeon), summing to 7.5 min.", "r²SCAN+rVV10 single point with band energies (12 atoms, 288 k-points, bands at 96 k-points, spin-polarised): 3.6 min on 4 vCPUs (Intel Xeon).", "r²SCAN+rVV10 single point with density of states (12 atoms, 50 k-points, 400-point k-mesh for the density of states, spin-polarised): 73 s on 4 vCPUs (Intel Xeon).", "r²SCAN+rVV10+SOC single point with density of states (12 atoms, 50 k-points, 400-point k-mesh for the density of states): 21 min on 4 vCPUs (Intel Xeon).", "Together these used 4.9 vCPU-hours."]}}